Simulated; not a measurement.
{"formula": "BaSc4S6", "space_group": "Cmcm", "property": "band gap", "method": {"name": "HSE06, without phonons or spin–orbit coupling", "program": "dft", "known_error": "In our tests HSE06 closed several narrow gaps, of up to 0.3 eV, and an optical one of 0.75 eV. A zero can also be false where the real crystal has a lower symmetry."}, "notes": ["The calculation keeps the crystal's symmetry, so it could miss a gap that needs orbitals or charges to order, or atoms to pair."], "structure": {"cell": {"a": 3.804, "b": 12.357, "c": 19.557}, "sites": [["Ba", "4c", 0, 0.1593, 0.25], ["Sc", "8f", 0, 0.0952, 0.6256], ["Sc", "8f", 0, 0.3633, 0.5389], ["S", "4a", 0, 0, 0], ["S", "4c", 0, 0.8526, 0.25], ["S", "8f", 0, 0.2701, 0.0827], ["S", "8f", 0, 0.4624, 0.6512]], "relaxed_in": "r²SCAN", "starting_structure": "a calculated one from the Alexandria database"}, "values": {"band_gap_eV": 0.0}, "ground_state": {"method": "r²SCAN", "program": "dft", "energy_above_hull_meV_per_atom": 53, "band_gap_eV": 0.0, "magnetic_order": "none"}, "run_times": {"this_property": ["HSE06 single point with band energies (22 atoms, 54 k-points, bands at 7 k-points): 61 s on 32 vCPUs (Intel Xeon)."]}}